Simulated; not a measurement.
{"subject": "Diffusion of one Mg adatom at an A step (with a square microfacet) of Pt(111)", "series": ["Adatoms at an A step (with a square microfacet) of Pt(111), in which the adatom changes", "Mg adatoms at an A step (with a square microfacet) of metals' close-packed faces, in which the substrate's metal changes"], "substrate": "The cell has Pt₈₀ and one adatom, in 11.08 × 11.42 Å at 90°, and is 24.5 Å high. It was cut from the fcc crystal (a = 3.918 Å in PBEsol), with close-packed rows along x, and its lowest 40 atoms are held. The slab is the vicinal (3 2 2) face, whose straight steps have no kinks and lie only four or five rows apart. The clean slab was relaxed in each semilocal method, also from one random shake, which found nothing lower by over 0.02 eV. No other reconstruction was tried, whatever the real face does.", "method": {"PBEsol": "Plane-wave PAW in the DFT code, with a cutoff of 420 eV (the middle of a smooth one), 3 × 3 k-points centred on Γ, Gaussian smearing of 0.15 eV extrapolated to zero, and a dipole correction. Sites and saddles were run without spin, unless a test of each found a lower magnetic state. Each site and saddle is converged to 0.03 eV/Å on DFT's own forces, and each saddle's DFT curvature along its path is negative or nearly zero, unless a doubt says otherwise. Forces had an SCF tolerance of 1e-6 eV an atom, which is looser than the default. Each energy had the default, and the program's search for lower electronic states. In a magnetic slab that search keeps the order of the slab's moments.", "r²SCAN+rVV10": "Converged in the same way at its own lattice constant (+0.2%), with a cutoff of 570 eV. Its points began at PBEsol's, and it had no search of its own for other sites or paths.", "RPBE": "Converged in the same way at its own lattice constant (+1.9%), with a cutoff of 420 eV. Its points began at PBEsol's, and it had no search of its own for other sites or paths.", "search": "The learned potential PET-MAD-S v1.6.0 and then PET-OMAD-S v1.0.0, corrected to this case's 33 PBEsol points, proposed the structures. From 19 unlike places it found 6 sites and traced 3 paths between sites, and 3 exchanges with one surface atom, of which DFT followed the lowest if it came within about 0.6 eV of the hops. Every energy here is DFT's, but which sites a saddle joins, and the stability of each point in other directions, rest on that corrected potential.", "left_out": "The energies have no zero-point or thermal part, and no spin–orbit coupling. The cell is neutral, and the surface has no defects but those named."}, "known_errors": ["Against 5 measured barriers along steps, r²SCAN+rVV10's median error is 35% (0.27 eV), and against 10 measured Ehrlich–Schwoebel barriers it is 0.15 eV (120% of their mean size), with 0.68 eV the worst. PBEsol's are 39% and 136%, and RPBE's 30% and 98%. Always guessing the median measured value would err by 18% and 0.05 eV (44%), so both miss our marks. It was noticed afterwards that one measured descent probably counts from a trap at the step's brink. Counted so, r²SCAN+rVV10's median error falls to 0.10 eV (85%), which still misses. Real steps have kinks, at which descent can be easier. On flat faces, mostly of metals, r²SCAN+rVV10's barriers have a median error of 26% against 87 measurements, which misses our mark of 20%.", "Against 26 measured adsorption energies of metal atoms, nearly all on metals, r²SCAN+rVV10's median error is 26% (0.53 eV; always guessing the measured median gives 15%), and it binds too strongly in 21. That misses our mark of 10%.", "A harder search from other starts, begun on another potential, was made for 7 random cases of this sort (1 slower one had not ended, and may do worse). It changed none of 27 barriers by over 0.03 eV, and 1 more had a value in only one of the searches. Rearranged structures are only met by chance, and it met one over 0.1 eV below the usual search's lowest in none of those cases.", "In 4 random cases at steps, one more layer with a finer k-mesh and more vacuum changed barriers by a mean of 0.02 eV (4% of their mean size) and at most 0.05 eV, and adsorption energies by a mean of 0.01 eV (1% or less of their mean size) and at most 0.01 eV. It changed one case's Ehrlich–Schwoebel barriers by more, from +0.09 to -0.06 eV by a hop, and from -0.07 to -0.16 by exchange. Wider terraces weren't tried. "], "meanings": "An adsorption energy is from the clean slab and the free atom, and is negative where the atom binds. The terrace's hop runs along the step, between the first and second rows behind the edge's own. A barrier for descending counts from the lowest site at the brink, or from the terrace's if the brink has none. An Ehrlich–Schwoebel barrier is the descent's saddle less that of the terrace's hop. In an exchange the adatom takes the place of an atom of the edge, and pushes it out to the step's foot. Exchange on the terrace and along the foot isn't covered, though on some (100) faces it is the terrace's easier move.", "doubts": ["Some of these results are doubtful; see the notes after them."], "energies_eV": {"barrier for hopping on the terrace": {"PBEsol": 0.125, "r²SCAN+rVV10": 0.132, "RPBE": 0.118}, "barrier for hopping along the step's foot": {"PBEsol": 0.439, "r²SCAN+rVV10": 0.437, "RPBE": 0.423}, "barrier for descending by a hop": {"PBEsol": 0.364, "r²SCAN+rVV10": 0.372, "RPBE": 0.331}, "Ehrlich–Schwoebel barrier, by a hop": {"PBEsol": 0.286, "r²SCAN+rVV10": 0.336, "RPBE": 0.256}, "barrier for descending by exchange": {"PBEsol": 0.707, "r²SCAN+rVV10": 0.632, "RPBE": 0.487}, "Ehrlich–Schwoebel barrier, by exchange": {"PBEsol": 0.63, "r²SCAN+rVV10": 0.596, "RPBE": 0.412}, "energy at the step's foot, from the terrace": {"PBEsol": -0.952, "r²SCAN+rVV10": -0.96, "RPBE": -0.859}, "adsorption energy at the step's foot": {"PBEsol": -4.161, "r²SCAN+rVV10": -4.36, "RPBE": -3.445}}, "agreement_between_methods": ["The barrier for hopping along the step's foot spans 0.016 eV among these 3 methods, or 4% of their mean size.", "The adsorption energy at the step's foot spans 0.915 eV among these 3 methods, or 23% of their mean size.", "Of descent by a hop and descent by exchange, descent by a hop is lower in PBEsol, r²SCAN+rVV10 and RPBE.", "They agree on the sign of each energy that more than one of them gives."], "rates_per_second": {"about": "At 25, 100, 250 and 400 °C, for crossing one copy of that saddle from the site that its barrier counts from, by transition-state theory with no tunnelling or recrossing. Every method takes PBEsol's prefactors, which treat the adatom alone, on a held slab, as a quantum harmonic oscillator. The prefactors haven't been checked against measurements, and an error of 0.1 eV in a barrier changes a rate 49-fold at 25 °C and 5.6-fold at 400 °C.", "hopping on the terrace": {"prefactor": "3.3e12, 3.3e12, 3.3e12, 3.3e12 (from vibrations of 4.4, 4.4 and 9.5 THz at the site, and 5.9 and 9.6 THz across the saddle)", "note": "The barrier is under 3 kT from 250 °C in PBEsol, r²SCAN+rVV10 and RPBE. The motion is then no longer by separate hops, and the rate is only a scale.", "PBEsol": "2.5e10, 6.7e10, 2.0e11, 3.8e11", "r²SCAN+rVV10": "1.9e10, 5.4e10, 1.7e11, 3.3e11", "RPBE": "3.3e10, 8.3e10, 2.4e11, 4.3e11", "fastest_over_slowest": "1.7, 1.5, 1.4, 1.3"}, "hopping along the step's foot": {"prefactor": "6.3e12, 6.2e12, 6.2e12, 6.1e12 (from vibrations of 5.2, 5.7 and 8.3 THz at the site, and 4.4 and 9.3 THz across the saddle)", "PBEsol": "2.4e5, 7.3e6, 3.6e8, 3.2e9", "r²SCAN+rVV10": "2.6e5, 7.8e6, 3.8e8, 3.3e9", "RPBE": "4.4e5, 1.2e7, 5.2e8, 4.2e9", "fastest_over_slowest": "1.9, 1.6, 1.4, 1.3"}, "descending by a hop": {"prefactor": "3.4e12, 3.4e12, 3.3e12, 3.3e12 (from vibrations of 4.1, 4.4 and 9.2 THz at the site, and 5.6 and 8.8 THz across the saddle)", "PBEsol": "2.4e6, 4.1e7, 1.0e9, 6.3e9", "r²SCAN+rVV10": "1.7e6, 3.2e7, 8.7e8, 5.5e9", "RPBE": "8.6e6, 1.1e8, 2.2e9, 1.1e10", "fastest_over_slowest": "4.9, 3.6, 2.5, 2"}, "descending by exchange": {"prefactor": "3.3e12, 3.3e12, 3.3e12, 3.3e12 (assumed to be that for hopping on the terrace, so these rates may be tenfold off or more)", "PBEsol": "3.7e0, 9.2e2, 5.0e5, 1.7e7", "r²SCAN+rVV10": "6.8e1, 9.5e3, 2.7e6, 6.0e7", "RPBE": "1.9e4, 8.6e5, 6.6e7, 7.4e8", "fastest_over_slowest": "5.2e3, 9.4e2, 1.3e2, 44"}}, "sites_and_saddles_in_PBEsol": {"terrace site": {"nearest_neighbours_A": "3 Pt at 2.55", "distance_beyond_the_edge's_row_A": -3.02, "height_over_the_edge's_row_A": 2.15, "most_displaced_atom_of_the_slab": "Pt, by 0.09 Å", "adatom's_Bader_charge_e": 1.39, "adatom's_Hirshfeld_moment_muB": 0.0, "change_in_the_work_function_eV": -1.04, "atoms_around_the_adatom_A": "Mg 0.00 0.00 0.00; Pt 0.00 1.20 -2.25; Pt -1.43 -1.15 -1.78; Pt 1.43 -1.15 -1.78; Pt 0.00 -3.42 -1.49; Pt -2.78 1.17 -2.27; Pt 2.78 1.17 -2.27"}, "saddle on the terrace": {"energy_over_the_terrace_site_eV": 0.125, "nearest_neighbours_A": "1 Pt at 2.48, 1 Pt at 2.49", "distance_beyond_the_edge's_row_A": -3.43, "height_over_the_edge's_row_A": 2.16, "most_displaced_atom_of_the_slab": "Pt, by 0.12 Å", "adatom's_Bader_charge_e": 1.38, "adatom's_Hirshfeld_moment_muB": 0.0, "change_in_the_work_function_eV": -1.03, "adatom's_rough_share_of_the_motion_along_the_path": 0.95, "atoms_around_the_adatom_A": "Mg 0.00 0.00 0.00; Pt 0.71 -1.61 -1.75; Pt -0.75 0.81 -2.23; Pt 2.04 0.76 -2.12; Pt -2.09 -1.50 -1.67; Pt 0.67 3.06 -2.64; Pt -0.73 -3.84 -1.43; Pt 3.46 -1.53 -1.75"}, "site at the brink": {"energy_over_the_terrace_site_eV": 0.047, "nearest_neighbours_A": "1 Pt at 2.55, 2 Pt at 2.58", "distance_beyond_the_edge's_row_A": -0.62, "height_over_the_edge's_row_A": 2.07, "most_displaced_atom_of_the_slab": "Pt, by 0.09 Å", "adatom's_Bader_charge_e": 1.33, "adatom's_Hirshfeld_moment_muB": 0.0, "change_in_the_work_function_eV": -1.06, "atoms_around_the_adatom_A": "Mg 0.00 0.00 0.00; Pt 0.00 1.29 -2.20; Pt 1.43 -1.08 -1.86; Pt -1.43 -1.08 -1.86; Pt -2.77 1.25 -2.21; Pt 2.77 1.25 -2.21"}, "saddle of the descent by a hop": {"energy_over_the_terrace_site_eV": 0.411, "nearest_neighbours_A": "2 Pt at 2.50", "distance_beyond_the_edge's_row_A": 0.95, "height_over_the_edge's_row_A": 1.85, "most_displaced_atom_of_the_slab": "Pt, by 0.09 Å", "adatom's_Bader_charge_e": 1.24, "adatom's_Hirshfeld_moment_muB": 0.0, "change_in_the_work_function_eV": -1.15, "adatom's_rough_share_of_the_motion_along_the_path": 0.99, "atoms_around_the_adatom_A": "Mg 0.00 0.00 0.00; Pt -1.45 0.52 -1.97; Pt 1.45 0.52 -1.97; Pt 0.00 2.81 -2.31; Pt -1.38 -1.72 -3.54; Pt 1.39 -1.72 -3.54"}, "saddle of the descent by exchange": {"energy_over_the_terrace_site_eV": 0.755, "nearest_neighbours_A": "1 Pt at 2.49, 1 Pt at 2.50, 1 Pt at 2.81, 1 Pt at 2.82", "distance_beyond_the_edge's_row_A": -0.55, "height_over_the_edge's_row_A": 1.51, "most_displaced_atom_of_the_slab": "Pt, by 1.31 Å, with its neighbours 1 Mg at 2.49, 1 Pt at 2.51, 1 Pt at 2.53, 1 Pt at 2.71 Å", "adatom's_Bader_charge_e": 1.44, "adatom's_Hirshfeld_moment_muB": 0.0, "change_in_the_work_function_eV": -0.71, "adatom's_rough_share_of_the_motion_along_the_path": 0.3, "atoms_around_the_adatom_A": "Mg 0.00 0.00 0.00; Pt -1.17 -1.88 -1.13; Pt 0.97 1.48 -1.77; Pt 2.35 -0.84 -1.30; Pt -1.81 1.37 -1.68; Pt 0.89 -0.81 -3.49; Pt -3.45 -0.84 -1.28; Pt -1.81 -0.80 -3.53"}, "site at the step's foot": {"energy_over_the_terrace_site_eV": -0.952, "nearest_neighbours_A": "2 Pt at 2.62, 2 Pt at 2.74, 1 Pt at 2.77", "distance_beyond_the_edge's_row_A": 2.44, "height_over_the_edge's_row_A": 0.11, "most_displaced_atom_of_the_slab": "Pt, by 0.12 Å", "adatom's_Bader_charge_e": 1.51, "adatom's_Hirshfeld_moment_muB": 0.0, "change_in_the_work_function_eV": -0.52, "atoms_around_the_adatom_A": "Mg 0.00 0.00 0.00; Pt 1.43 0.07 -2.19; Pt -1.44 0.07 -2.19; Pt 1.39 2.30 -0.56; Pt -1.39 2.30 -0.56; Pt 0.00 -2.21 -1.67; Pt 0.00 2.42 -2.84; Pt 2.78 -2.24 -1.77; Pt -2.78 -2.24 -1.77"}, "saddle along the step's foot": {"energy_over_the_terrace_site_eV": -0.513, "nearest_neighbours_A": "1 Pt at 2.48, 2 Pt at 2.79, 1 Pt at 2.80", "distance_beyond_the_edge's_row_A": 2.95, "height_over_the_edge's_row_A": 0.06, "most_displaced_atom_of_the_slab": "Pt, by 0.21 Å", "adatom's_Bader_charge_e": 1.47, "adatom's_Hirshfeld_moment_muB": 0.0, "change_in_the_work_function_eV": -0.6, "adatom's_rough_share_of_the_motion_along_the_path": 0.98, "atoms_around_the_adatom_A": "Mg 0.00 0.00 0.00; Pt 0.01 0.62 -2.40; Pt -1.38 -1.70 -1.73; Pt 1.39 -1.70 -1.73; Pt 0.01 2.73 -0.61; Pt -2.79 0.58 -2.17; Pt 2.80 0.58 -2.17; Pt -2.76 2.81 -0.62; Pt 2.77 2.81 -0.62"}}, "clean_surface": {"work_function_eV": {"PBEsol": 5.7, "r²SCAN+rVV10": 5.69, "RPBE": 5.43}, "largest_Hirshfeld_moment_of_an_atom_muB": {"PBEsol": 0.0, "r²SCAN+rVV10": 0.25, "RPBE": 0.0}}, "free_atom": {"moment_muB": {"PBEsol": 0.0, "r²SCAN+rVV10": 0.0, "RPBE": 0.0}}, "notes_on_the_results": {"doubts": ["The clean slab is magnetic in r²SCAN+rVV10 (up to 0.25 μB on an atom), but not in PBEsol and RPBE. That magnetism may be an error of the functional, which its values then carry."]}, "run_times": ["r²SCAN+rVV10 relaxation of a bulk metal in the DFT code (1 atoms): 10 s on 8 vCPUs (AMD EPYC).", "r²SCAN+rVV10 relaxation of a clean slab (80 atoms): 2,640 s on 16 vCPUs (AMD EPYC).", "PBEsol relaxation of a bulk metal in the DFT code (1 atoms): 7 s on 8 vCPUs (AMD EPYC).", "PBEsol relaxation of a clean slab, 2 runs (80 atoms): 131 to 319 s each on 16 vCPUs (AMD EPYC).", "search for sites and paths on the learned potential PET-MAD-S v1.6.0 (81 atoms): 230 s on 8 vCPUs (Intel Xeon).", "PBEsol single points that steer the search in the DFT code, 4 runs (81 atoms): 9 to 16 s each on one H100.", "search for sites and paths on the learned potential PET-OMAD-S v1.0.0, corrected to the DFT points so far, 3 runs (81 atoms): 115 to 413 s each on 8 vCPUs (AMD EPYC, Intel Xeon).", "PBEsol points that settle a minimum, and its search for lower states, in the DFT code, 6 runs (81 atoms): 29 to 69 s each on one H100.", "PBEsol points that settle a saddle, and its search for lower states, in the DFT code, 4 runs (81 atoms): 30 to 53 s each on one H100.", "PBEsol single point of a clean slab, with the search for lower states, in the DFT code (80 atoms): 296 s on 16 vCPUs (AMD EPYC).", "PBEsol states of a free atom in the DFT code (1 atoms): 6 s on 8 vCPUs (AMD EPYC).", "PBEsol single points for the adatom's vibrations in the DFT code, 6 runs (81 atoms): 19 to 33 s each on one H100.", "r²SCAN+rVV10 single point of a clean slab, with the search for lower states, in the DFT code (80 atoms): 978 s on 16 vCPUs (AMD EPYC).", "r²SCAN+rVV10 states of a free atom in the DFT code (1 atoms): 65 s on 8 vCPUs (AMD EPYC).", "r²SCAN+rVV10 points that settle a minimum, and its search for lower states, in the DFT code, 3 runs (81 atoms): 55 to 82 s each on one H100.", "r²SCAN+rVV10 points that settle a saddle, and its search for lower states, in the DFT code, 4 runs (81 atoms): 69 to 89 s each on one H100.", "RPBE relaxation of a bulk metal in the DFT code (1 atoms): 8 s on 8 vCPUs (AMD EPYC).", "RPBE relaxation of a clean slab, 2 runs (80 atoms): 104 to 449 s each on 16 vCPUs (AMD EPYC).", "RPBE single point of a clean slab, with the search for lower states, in the DFT code (80 atoms): 444 s on 16 vCPUs (AMD EPYC).", "RPBE states of a free atom in the DFT code (1 atoms): 7 s on 8 vCPUs (AMD EPYC).", "RPBE points that settle a minimum, and its search for lower states, in the DFT code, 3 runs (81 atoms): 33 to 47 s each on one H100.", "RPBE points that settle a saddle, and its search for lower states, in the DFT code, 4 runs (81 atoms): 36 to 51 s each on one H100."]}